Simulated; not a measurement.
{"formula": "CaZn2WN4", "space_group": "Pmn2_1", "property": "orbital make-up of the electronic states", "method": {"name": "r²SCAN, with Löwdin's projections of the states", "program": "our DFT code", "known_error": "In our tests on 61 crystals, our DFT code and VASP agreed within 0.05 eV on a centre and 1 point on a share nine times in ten, but another choice of orbitals often changes a share by 10 to 60% of itself, and typically moves a centre by 0.1 eV, or by 0.3 for an early metal's d and 0.7 for a metal's p."}, "notes": ["Our DFT code projects the states on free atoms' orbitals, made orthogonal by Löwdin's method, and our own script averages over energy, so counts and shares are approximate.", "A shell's centre is the mean energy of the middle 80% of its filled states, over all its element's atoms, and its marks are the means around their 10% and 90% points. Its count includes its share of the bonds, so a formally empty shell has one too.", "What a shell has below the lowest energy that is counted, as in the 2s bands of N, O and F, is left out, so its count can be short.", "In our tests against measurement (in arXiv:1505.05245 and arXiv:2007.11150), r²SCAN put the d states of Zn and Cd 1.6 to 3.2 eV too high.", "Energies are from the valence-band top, and states are counted down to −12 eV, or −17 for Zn 3d. A shell may have gaps between its marks, so its centre is a mean and needn't be a level. Weight in a distant band can pull a mark far out, and the centre too.", "The shares of the highest filled and the lowest empty state are means over any states that are degenerate with them. Those within 0.3 eV can differ, since a flatter band nearby can outweigh that state.", "The empty d shell of Ca is projected on for the shares, and not for the counts.", "The d shell of Ca is wide enough to take in part of the neighbours' states, so its weight in the filled states can be too high.", "These states are calculated without spin–orbit coupling, which would split W 5d.", "The remaining notes are on the crystal's structure and ground state.", "The gap in r²SCAN is typically 20 to 30% too narrow, by our tests."], "caution": "Some of these results are doubtful; see the notes after them.", "structure": {"cell": {"a": 7.142, "b": 5.632, "c": 5.36}, "sites": [["Ca", "2a", 0, 0.1861, 0], ["Zn", "4b", 0.2472, 0.3262, 0.4836], ["W", "2a", 0, 0.8096, 0.4788], ["N", "2a", 0, 0.1388, 0.5475], ["N", "2a", 0, 0.7783, 0.1318], ["N", "4b", 0.2107, 0.6621, 0.6099]], "relaxed_in": "r²SCAN", "starting_structure": "a calculated one from the Alexandria database"}, "values": {"filled_shells": {"Zn 3d": {"electrons_per_atom": 10.0, "centre_eV": -5.63, "lower_mark_eV": -6.1, "upper_mark_eV": -3.9}, "W 5d": {"electrons_per_atom": 3.6, "centre_eV": -3.68, "lower_mark_eV": -5.7, "upper_mark_eV": -1.9}, "N 2p": {"electrons_per_atom": 4.5, "centre_eV": -2.53, "lower_mark_eV": -5.6, "upper_mark_eV": -0.5}}, "shares_within_0.3_eV_of_the_valence_band_top_percent": {"N 2p": 85, "Zn 3d": 8, "Ca 3d": 2, "W 5d": 1, "the rest": 4}, "shares_within_0.3_eV_of_the_conduction_band_bottom_percent": {"W 5d": 33, "N 2p": 11, "Ca 3d": 5, "the rest": 51}, "shares_of_the_highest_filled_state_percent": {"N 2p": 87, "Zn 3d": 8, "Ca 3d": 3, "the rest": 3}, "shares_of_the_lowest_empty_state_percent": {"N 2p": 7, "W 5d": 4, "Zn 3d": 1, "the rest": 88}}, "ground_state": {"method": "r²SCAN", "program": "our DFT code", "energy_above_hull_meV_per_atom": 4, "magnetic_order": "none"}, "notes_on_the_results": {"notes": ["The rest of the states lies in shells that aren't named, such as most elements' outer s, or in no orbital, as between the atoms. At the conduction-band bottom it is so large that the named shells are a poor description. Most metals' empty p shells aren't projected on, so their neighbours' counts and shares take in part of that weight."]}, "run_times": {"this_property": ["Our DFT code, r²SCAN single point with density of states, 2 runs (16 atoms, 100 k-points, 880-point k-mesh for the density of states): 34 to 37 s each on 16 vCPUs (AMD EPYC).", "Of these, the runs added for the analysis of the shells (methods run: r²SCAN) used 9.9 vCPU-minutes.", "Of these, the runs added for the analysis of the band edges (methods run: r²SCAN) used 9.1 vCPU-minutes.", "A calculation may also rest on runs that weren't added for it."]}}